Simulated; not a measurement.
{"formula": "C16H12O", "space_group": "P-1", "property": "band gap", "method": {"name": "HSE06, without phonons or spin–orbit coupling, but for the values that name the coupling", "program": "dft", "known_error": ""}, "notes": ["HSE06's band edges were sought on its k-mesh, at points where the ground state's bands lie at or near their edges, and where its own levels pointed to a narrower gap. So a place that symmetry doesn't fix is usually taken from those bands, and is only rough.", "Coordinates of k are in the reciprocal axes of the conventional cell."], "values": {"band_gap_eV": 3.86, "gap_type": "indirect", "valence_top_at": "zone-boundary point k = (0.5, 0, 0.5)", "conduction_bottom_at": "near k = (0.51, 0.08, 0.12)", "least_direct_gap_eV": 3.91, "least_direct_gap_at": "near k = (0.51, 0.08, 0.37)", "band_gap_with_spin_orbit_eV": 3.86}, "structure": {"cell": {"a": 7.79, "b": 7.916, "c": 9.545, "alpha": 84.08, "beta": 68.08, "gamma": 75.7}, "sites": [["C", "2i", 0.0091, 0.2778, 0.1151], ["C", "2i", 0.0238, 0.2592, 0.3655], ["C", "2i", 0.0891, 0.3138, 0.2135], ["C", "2i", 0.1195, 0.2819, 0.4648], ["C", "2i", 0.1268, 0.8255, 0.5835], ["C", "2i", 0.1366, 0.8116, 0.834], ["C", "2i", 0.2059, 0.8611, 0.6826], ["C", "2i", 0.2468, 0.4078, 0.158], ["C", "2i", 0.2846, 0.3316, 0.4124], ["C", "2i", 0.2969, 0.672, 0.1833], ["C", "2i", 0.3018, 0.847, 0.1613], ["C", "2i", 0.3777, 0.3774, 0.2495], ["C", "2i", 0.4275, 0.5526, 0.2328], ["C", "2i", 0.4236, 0.2192, 0.7618], ["C", "2i", 0.4333, 0.3943, 0.7377], ["C", "2i", 0.4453, 0.8987, 0.1885], ["H", "2i", 0.0611, 0.319, -0.0023], ["H", "2i", 0.0559, 0.2507, 0.5837], ["H", "2i", 0.179, 0.8665, 0.4661], ["H", "2i", 0.1953, 0.8408, 0.9128], ["H", "2i", 0.1978, 0.9406, 0.126], ["H", "2i", 0.3219, 0.9279, 0.6406], ["H", "2i", 0.3312, 0.3786, 0.0391], ["H", "2i", 0.312, 0.1761, 0.7434], ["H", "2i", 0.358, 0.3415, 0.487], ["H", "2i", 0.3315, 0.4872, 0.6992], ["H", "2i", 0.4538, 0.0341, 0.1696], ["H", "2i", 0.5054, 0.2766, 0.1966], ["O", "2i", 0.1682, 0.5992, 0.1614]], "relaxed_in": "r²SCAN+rVV10", "starting_structure": "a measured one from the Crystallography Open Database"}, "ground_state": {"method": "r²SCAN+rVV10", "program": "dft", "energy_above_hull_meV_per_atom": 192, "band_gap_eV": 3.06, "magnetic_order": "none"}, "notes_on_the_results": {"notes": ["At their nearest, the two edges' k-points lie 0.29 Å⁻¹ apart.", "Spin–orbit coupling doesn't change the gap in r²SCAN on this structure, and so is taken not to change HSE06's."]}, "run_times": {"this_property": ["HSE06 single point with band energies (58 atoms, 12 k-points, bands at 8 k-points): 29 s on 16 vCPUs (Intel Xeon).", "r²SCAN single point, 2 runs (58 atoms): 8 s (3×3×3 k-mesh) and 11 s (80 k-points) on 16 vCPUs.", "r²SCAN single point with band energies, 3 runs (58 atoms, 3×3×3 k-mesh): from 11 s (bands at 30 k-points) to 27 s (bands at 108 k-points) on 16 vCPUs (Intel Xeon), summing to 61 s.", "r²SCAN+SOC single point with band energies (58 atoms, 3×3×3 k-mesh, with a search for the band edges over many further k-points): 27 s on 16 vCPUs (Intel Xeon).", "Together these used 36 vCPU-minutes.", "Of these, the runs added for a study of the band edges with spin–orbit coupling (methods run: r²SCAN, r²SCAN+SOC) used 29 vCPU-minutes.", "A calculation may also rest on runs that weren't added for it."]}}